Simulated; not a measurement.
{"formula": "Al2AmSi2O8", "space_group": "P-3c1", "property": "refractive index and optical absorption", "method": {"name": "r²SCAN by independent particles, moved to HSE06's gap, without excitons, local fields, phonons or spin–orbit coupling", "program": "dft", "known_error": "In our test on PbTe, whose gap spin–orbit coupling nearly closes, this method falsely made it a solar cell of 28% efficiency."}, "notes": ["Spin–orbit coupling, which is left out, may change the gap and this spectrum.", "The onsets share the error of HSE06's gap. We have no test on such magnets, and in our tests on four magnetic dioxides of actinides HSE06 missed the measured gap by 0.3 eV on average.", "The remaining notes are on the crystal's structure and ground state.", "Nearly all the compounds of Am from which the hull is built are copies of like elements' compounds, so a missing competing phase is likelier than usual.", "A partly filled 5f shell has several states in r²SCAN, and a calculation can end in one that is up to 0.1 eV per atom above the lowest, with another gap and another ranking of the magnetic orders. In our tests against measurement, r²SCAN bound trivalent americium too weakly, by about 0.8 eV for each Am atom, and tetravalent by 0.4. So it can make americium divalent where it really isn't.", "The ground state's moments on americium are the spins alone, without the orbital moments that spin–orbit coupling brings. In trivalent americium, the usual kind, the orbital moment cancels the spin, so americium may really have no moment.", "r²SCAN puts the filled 5f levels of americium too high and the empty ones too low, so the real gap may be much wider than r²SCAN's, as it was by 1.5 to 2 eV in our tests of three dioxides.", "With spin–orbit coupling a gap in r²SCAN is usually too narrow, so it needn't be nearer the real one than the gap without.", "r²SCAN can choose the wrong magnetic order, or give one to a crystal that really has none."], "caution": "Some of these results are doubtful; see the notes after them.", "structure": {"cell": {"a": 5.22, "c": 15.267}, "sites": [["Al", "4d", "1/3", "2/3", 0.1449], ["Am", "2b", 0, 0, 0], ["Si", "4d", "1/3", "2/3", 0.3603], ["O", "4d", "1/3", "2/3", 0.2564], ["O", "12g", 0.0122, 0.4152, 0.3989]], "relaxed_in": "r²SCAN", "starting_structure": "a guess, made by putting other elements into another crystal's structure, with its cell estimated from like compounds, by learned potentials and a fit to DFT's volumes"}, "values": {"refractive_index_at_long_wavelengths": 1.64, "electronic_permittivity": 2.68, "refractive_index_at_589_nm": 1.67, "birefringence_at_long_wavelengths": 0.005, "birefringence_at_589_nm": 0.002, "abbe_number": null, "onset_of_direct_absorption_at_1_per_μm_eV": 3.67, "onset_above_band_gap_eV": 1.74, "onset_of_direct_absorption_at_10_per_μm_eV": 4.22, "direct_absorption_at_589_nm_per_μm": 0.066, "efficiency_of_an_ideal_solar_cell_0.5_μm_thick_by_direct_absorption_percent": 2.4}, "ground_state": {"method": "r²SCAN", "program": "dft", "energy_above_hull_meV_per_atom": 1, "magnetic_order": "ferromagnetic", "kind_of_order_is_decided_in_this_method": false}, "notes_on_the_results": {"notes": ["Spin–orbit coupling takes much of r²SCAN's gap, so this spectrum, which lacks it, may be far from the real one.", "Every transition is moved up by 1.53 eV, which makes the least direct gap 1.98 eV, as in HSE06. The band gap in HSE06 is 1.93 eV, and without phonons nothing is absorbed between the two.", "The transition across r²SCAN's least direct gap, at Γ, is forbidden or nearly so: its Kane energy 2|p|²/m is under 0.01 eV. No transition at that point up to 3.0 eV higher has a mean Kane energy of 1 eV.", "Direct absorption that is under 1 per μm, but can still matter in a thick piece, begins at the least direct gap of 1.98 eV.", "The polarisations' onsets lie close together: their spread, from where one reaches 1 per μm to where all do, is 0.04 eV.", "Up to 9 eV, the mean ε₂, smoothed by 0.1 eV, has peaks of 1.8 at 4.5 eV and 0.31 at 6.0 eV.", "Light of 589 nm lies above the direct gap, so the index there is the real part of a complex one, which we haven't tested and which can change fast with the wavelength. The mean index rises by 0.0218 from 656 to 486 nm, for an Abbe number of 30.8, which doesn't count, since the crystal absorbs at or near those wavelengths.", "Sunlight (AM1.5G) offers 16.2 mA/cm² above the band gap of 1.93 eV, of which a film 500 nm thick on a mirror, with no reflection at its front, absorbs 1.7. With only the radiative loss of a perfect absorber with that gap, a film's efficiency would be 2.4%. That is as uncertain as the absorption near the edge.", "The shift exceeds the gap that it corrects, so the strength of the absorption near the edge is uncertain. Where that absorption is strong, the index is uncertain too, even at long wavelengths. In a magnet one shift for all transitions is crude, and those within an ion's own shell, which colour many such crystals, are missing. With Am, spin–orbit coupling could lower the edge by anything from almost nothing to about 1.2 eV, and no value from this spectrum is corrected for that. If p, d or f levels of Am form a band edge, spin–orbit coupling mixes them, which can brighten a weak or forbidden transition, though not one that parity forbids. r²SCAN misplaces the f levels of Am, so the transitions from or to them are unreliable.", "The remaining notes are on the crystal's structure and ground state.", "The magnetic order is undecided, since the lowest states are too close to rank with confidence.", "The gap depends on the order: in r²SCAN and on the same k-points, another state, with opposed spins and no net moment, has a gap that is 0.11 eV wider."]}, "run_times": {"this_property": ["HSE06 single point with band energies (26 atoms, 36 k-points, bands at 3 k-points, spin-polarised): 4.9 min on 16 vCPUs (Intel Xeon).", "PBEsol+U single point (26 atoms, 9 k-points, spin-polarised): 20 s on 4 vCPUs (Intel Xeon).", "HSE06 single point (26 atoms, 36 k-points, spin-polarised): 2.9 min on 16 vCPUs (Intel Xeon).", "r²SCAN single point with independent-particle optics, 2 runs (26 atoms, 196 k-points, spin-polarised): 36 s (1 k-point for the optics, 54 empty bands) and 7.8 min (102 empty bands, k·p interpolation between the k-points) on 16 vCPUs (AMD EPYC).", "Together these used 4.3 vCPU-hours."]}}